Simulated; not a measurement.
{"formula": "Rb2Y2SeS3", "space_group": "P3m1", "property": "electric field gradients and quadrupole couplings", "method": {"name": "r²SCAN+rVV10", "program": "dft", "known_error": "In our tests on 74 crystals, 83 quadrupole couplings of various elements lay typically 10% from the measured ones, and within 25% four times in five, though small ones can be far off."}, "notes": ["The gradients are for atoms at rest. Vzz is the tensor's principal value of largest size. A coupling is the size of eQVzz/h, for the isotope's tabulated quadrupole moment Q (Stone, IAEA, INDC(NDS)-0833, 2021). A site's number counts its element's sites in the structure's order.", "The remaining notes are on the crystal's structure and ground state.", "The gap in r²SCAN+rVV10 is typically 20 to 30% too narrow, by our tests."], "structure": {"cell": {"a": 4.078, "c": 15.388}, "sites": [["Rb", "1a", 0, 0, 0], ["Rb", "1b", "1/3", "2/3", 0.4923], ["Y", "1c", "2/3", "1/3", 0.246], ["Y", "1c", "2/3", "1/3", 0.7541], ["Se", "1a", 0, 0, 0.6489], ["S", "1a", 0, 0, 0.3411], ["S", "1b", "1/3", "2/3", 0.1507], ["S", "1b", "1/3", "2/3", 0.8486]], "relaxed_in": "r²SCAN+rVV10", "starting_structure": "a calculated one from the Open Quantum Materials Database"}, "values": {"sites": {"Rb1": {"Vzz_1e21_V_per_m2": -6.92, "asymmetry": 0.0, "Vzz_axis": "along c", "isotope": "87Rb", "quadrupole_coupling_size_MHz": 22.3, "highest_NQR_line_MHz": 11.2}, "Rb2": {"Vzz_1e21_V_per_m2": -7.04, "asymmetry": 0.0, "Vzz_axis": "along c", "isotope": "87Rb", "quadrupole_coupling_size_MHz": 22.7, "highest_NQR_line_MHz": 11.4}, "Y1": {"Vzz_1e21_V_per_m2": 2.54, "asymmetry": 0.0}, "Y2": {"Vzz_1e21_V_per_m2": 1.36, "asymmetry": 0.0}, "Se": {"Vzz_1e21_V_per_m2": 1.14, "asymmetry": 0.0}, "S1": {"Vzz_1e21_V_per_m2": -0.37, "asymmetry": 0.0, "isotope": "33S", "quadrupole_coupling_size_MHz": 0.624, "highest_NQR_line_MHz": 0.312}, "S2": {"Vzz_1e21_V_per_m2": -0.39, "asymmetry": 0.0, "isotope": "33S", "quadrupole_coupling_size_MHz": 0.647, "highest_NQR_line_MHz": 0.323}, "S3": {"Vzz_1e21_V_per_m2": -0.26, "asymmetry": 0.0, "isotope": "33S", "quadrupole_coupling_size_MHz": 0.442, "highest_NQR_line_MHz": 0.221}}}, "ground_state": {"method": "r²SCAN+rVV10", "program": "dft", "energy_above_hull_meV_per_atom": 5, "magnetic_order": "none"}, "run_times": {"this_property": ["r²SCAN+rVV10 single point with electric field gradients (8 atoms, 225 k-points): 12 s on 4 vCPUs (AMD EPYC)."]}}